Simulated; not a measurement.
{"formula": "Co5IrPt6", "space_group": "Immm", "property": "Bader charges", "method": {"name": "r²SCAN, with Bader's analysis of the density", "program": "our DFT code", "known_error": "In our tests on over 100 crystals, our DFT code's and VASP's mean charges of an element differed by 0.01 e in the median, and by about 0.3 e at most, in perchlorates, where our DFT code's match a calculation with all the electrons."}, "notes": ["A Bader charge is not an oxidation state: in a salt it's usually smaller, and in an alloy it also counts how the atoms share the space.", "Our own script averages the atoms' charges, and gives any maximum of the density on a bond between two like atoms of a non-metal or metalloid to those atoms.", "Electrons between the atoms, as in an electride, count as an atom's unless the density has a maximum there.", "The values leave out spin–orbit coupling.", "The remaining notes are on the crystal's structure and ground state.", "r²SCAN puts the magnetic metals Cr, Fe and Co too low in energy beside many of their compounds, so one that has been made can seem unstable, most of all where that element is among its competing phases.", "The magnetic orders were compared without spin–orbit coupling, which is strong on Ir, and can change which is lowest.", "r²SCAN can give a metal moments that are too large, or that the real one lacks, and can choose the wrong order."], "structure": {"cell": {"a": 3.822, "b": 7.585, "c": 11.335}, "sites": [["Co", "2a", 0, 0, 0], ["Co", "4i", 0, 0, 0.3353], ["Co", "4j", 0.5, 0, 0.1666], ["Ir", "2d", 0.5, 0, 0.5], ["Pt", "4h", 0, 0.2571, 0.5], ["Pt", "8l", 0, 0.2446, 0.168]], "relaxed_in": "r²SCAN", "starting_structure": "a calculated one from the Alexandria database"}, "values": {"mean_charges_e": {"Co": 0.61, "Ir": -0.12, "Pt": -0.49}, "mean_basin_volumes_Å3": {"Co": 10.0, "Ir": 15.5, "Pt": 16.5}}, "ground_state": {"method": "r²SCAN", "program": "our DFT code", "energy_above_hull_meV_per_atom": 30, "magnetic_order": "ferromagnetic"}, "run_times": {"this_property": ["Our DFT code, r²SCAN single point with Bader charges (12 atoms, 648 k-points, spin-polarised): 2.1 min on 16 vCPUs (Intel Xeon)."]}}